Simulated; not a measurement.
{"formula": "MnSnGeO6", "space_group": "P4_2nm", "property": "band gap", "method": {"name": "HSE06, without phonons or spin–orbit coupling, but for the values that name the coupling", "program": "dft", "known_error": "In our tests on 44 magnetic insulators of 3d metals, HSE06 missed the measured gap, mostly an edge of absorption, by 0.7 eV on average, and was usually too wide."}, "notes": ["The least direct gap is taken within one spin.", "That is with the moments along c, and is only an estimate, since a magnet's band edges may be other states in the two methods.", "The remaining notes are on the crystal's structure and ground state.", "r²SCAN+U can choose the wrong magnetic order, or give one to a crystal that really has none."], "values": {"band_gap_eV": 2.35, "gap_type": "between opposite spins", "valence_top_at": "Γ", "conduction_bottom_at": "A", "least_direct_gap_eV": 2.75, "least_direct_gap_at": "Γ", "band_gap_with_spin_orbit_eV": 2.35, "sizes_of_the_largest_moments_within_atomic_spheres_μB": {"Mn": 2.66}}, "structure": {"cell": {"a": 4.526, "c": 8.97}, "sites": [["Mn", "2a", 0, 0, 0], ["Sn", "2a", 0, 0, 0.3329], ["Ge", "2a", 0, 0, 0.6657], ["O", "4c", 0.1815, 0.1815, 0.8316], ["O", "4c", 0.2003, 0.2003, 0.5096], ["O", "4c", 0.2014, 0.2014, 0.1571]], "relaxed_in": "r²SCAN+U (U = 1.7 eV on Mn)", "starting_structure": "a calculated one from the Alexandria database"}, "ground_state": {"method": "r²SCAN+U", "program": "dft", "energy_above_hull_meV_per_atom": 42, "band_gap_eV": 1.19, "band_gap_with_spin_orbit_eV": 1.19, "magnetic_order": "ferromagnetic"}, "notes_on_the_results": {"notes": ["The valence top is in the minority spin, and the conduction bottom in the other.", "Spin–orbit coupling doesn't change the gap in r²SCAN+U on this structure, and so is taken not to change HSE06's."]}, "run_times": {"this_property": ["HSE06 single point with band energies, 2 runs (18 atoms, 75 k-points, spin-polarised): 77 s (bands at 3 k-points) and 85 s (bands at 1 k-point) on 16 vCPUs (AMD EPYC)."]}}